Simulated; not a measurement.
{"formula": "C8H15Cl3N2O4", "space_group": "P2_1", "property": "band gap", "method": {"name": "HSE06, without phonons or spin–orbit coupling, but for the values that name the coupling", "program": "dft", "known_error": "In our tests on crystals of molecules or rare-gas atoms, HSE06's gap was 2 to 4.6 eV narrower than our G₀W₀'s and 3.8 narrower than one measured band gap, though 0.3 above one edge of absorption."}, "notes": ["HSE06's band edges were sought on its k-mesh, at points where the ground state's bands lie at or near their edges, and where its own levels pointed to a narrower gap. So a place that symmetry doesn't fix is usually taken from those bands, and is only rough.", "Coordinates of k are in the reciprocal axes of the conventional cell."], "values": {"band_gap_eV": 5.89, "gap_type": "direct", "valence_top_at": "near k = (0.33, 0, 0)", "conduction_bottom_at": "near k = (0.33, 0, 0)", "least_direct_gap_eV": 5.89, "band_gap_with_spin_orbit_eV": 5.88}, "structure": {"cell": {"a": 5.613, "b": 8.929, "c": 12.331, "beta": 97.89}, "sites": [["C", "2a", 0.1056, 0, 0.1434], ["C", "2a", 0.1565, 0.8959, 0.6574], ["C", "2a", 0.1839, 0.8935, 0.7822], ["C", "2a", 0.2508, 0.8489, 0.14], ["C", "2a", 0.3573, 0.0078, 0.8388], ["C", "2a", 0.3647, 0.8814, 0.4865], ["C", "2a", 0.387, 0.3718, 0.5515], ["C", "2a", 0.3919, 0.8711, 0.6112], ["H", "2a", 0.0075, 0.9102, 0.8087], ["H", "2a", 0.0255, 0.8096, 0.6269], ["H", "2a", 0.0273, 0.7769, 0.4413], ["H", "2a", 0.0786, 1.0022, 0.6258], ["H", "2a", 0.1026, 0.1822, 0.8135], ["H", "2a", 0.2202, 0.7526, 0.3529], ["H", "2a", 0.2438, 0.7831, 0.813], ["H", "2a", 0.2568, 0.6555, 0.4721], ["H", "2a", 0.2806, 0.9878, 0.4597], ["H", "2a", 0.3079, 0.1901, 0.7286], ["H", "2a", 0.3659, 0.998, 0.9273], ["H", "2a", 0.3868, 0.2376, 0.86], ["H", "2a", 0.4692, 0.762, 0.6371], ["H", "2a", 0.4607, 0.4947, 0.1815], ["H", "2a", 0.4768, 0.4567, 0.3578], ["O", "2a", 0.2087, 0.7473, 0.2051], ["O", "2a", 0.2596, 0.4874, 0.5404], ["O", "2a", 0.3234, 0.2474, 0.5868], ["O", "2a", 0.3937, 0.8463, 0.0722], ["N", "2a", 0.2074, 0.7587, 0.4356], ["N", "2a", 0.282, 0.1636, 0.8078], ["Cl", "2a", 0.0499, 0.509, 0.7406], ["Cl", "2a", 0.1059, 0.5105, 0.9781], ["Cl", "2a", 0.31, 0.1531, 0.1464]], "relaxed_in": "r²SCAN+rVV10", "starting_structure": "a measured one from the Crystallography Open Database"}, "ground_state": {"method": "r²SCAN+rVV10", "program": "dft", "energy_above_hull_meV_per_atom": 216, "band_gap_eV": 4.52, "magnetic_order": "none"}, "notes_on_the_results": {"notes": ["The valence bands are as high at a point near k = (0.29, 0, −0.44), to within 0.01 eV.", "The conduction bands are as low at the zone-boundary point k = (0.5, 0, 0), to within 0.01 eV.", "The gap with spin–orbit coupling is HSE06's, less the 0.01 eV that the coupling takes from the gap in r²SCAN on this structure."]}, "run_times": {"this_property": ["HSE06 single point with band energies (64 atoms, 18 k-points, bands at 9 k-points): 51 s on 32 vCPUs (Intel Xeon).", "r²SCAN single point, 2 runs (64 atoms): 13 s (16 k-points) and 20 s (72 k-points) on 16 vCPUs.", "r²SCAN single point with band energies, 2 runs (64 atoms, 16 k-points): 20 s (bands at 55 k-points) and 30 s (bands at 36 k-points) on 16 vCPUs.", "r²SCAN+SOC single point with band energies (64 atoms, 16 k-points, with a search for the band edges over many further k-points): 1.7 min on 16 vCPUs (AMD EPYC).", "Together these used 77 vCPU-minutes.", "Of these, the runs added for a study of the band edges with spin–orbit coupling (methods run: r²SCAN, r²SCAN+SOC) used 49 vCPU-minutes.", "A calculation may also rest on runs that weren't added for it."]}}